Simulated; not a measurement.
{"formula": "Y2SbS", "space_group": "R-3m", "property": "Bader charges", "method": {"name": "r²SCAN+rVV10, with Bader's analysis of the density", "program": "our DFT code", "known_error": "In our tests on over 100 crystals, our DFT code's and VASP's mean charges of an element differed by 0.01 e in the median, and by about 0.3 e at most, in perchlorates, where our DFT code's match a calculation with all the electrons."}, "notes": ["A Bader charge is not an oxidation state: in a salt it's usually smaller, and in an alloy it also counts how the atoms share the space.", "Our own script averages the atoms' charges, and gives any maximum of the density on a bond between two like atoms of a non-metal or metalloid to those atoms.", "Electrons between the atoms, as in an electride, count as an atom's unless the density has a maximum there.", "The values leave out spin–orbit coupling."], "values": {"mean_charges_e": {"Y": 1.73, "Sb": -1.78, "S": -1.67}, "mean_basin_volumes_Å3": {"Y": 16.1, "Sb": 39.0, "S": 29.0}}, "structure": {"cell": {"a": 4.132, "c": 20.326}, "sites": [["Y", "6c", 0, 0, 0.2423], ["Sb", "3a", 0, 0, 0], ["S", "3b", 0, 0, 0.5]], "relaxed_in": "r²SCAN+rVV10", "starting_structure": "a calculated one from the Alexandria database"}, "ground_state": {"method": "r²SCAN+rVV10", "program": "our DFT code", "energy_above_hull_meV_per_atom": 49, "magnetic_order": "none"}, "repeats": [{"of": "Bader's analysis", "report": ["The program critic2 divided VASP's r²SCAN+rVV10 density of our DFT code's structure among the atoms by Bader's method.", "Bader charges, in e, as each element's mean: Y +1.72, Sb −1.77 and S −1.66."]}], "run_times": {"this_property": ["Our DFT code, r²SCAN+rVV10 single point with Bader charges (4 atoms, 2,048 k-points): 17 s on 4 vCPUs (AMD EPYC)."]}}